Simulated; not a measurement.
{"material": "amorphous In₇₆Ga₁₁Si₇Zn₆ oxide", "family": "amorphous oxide semiconductors", "design": {"base": "In", "second": "Ga", "second_percent": 11, "third": "Zn", "third_percent": 6, "fourth": "Si", "fourth_percent": 7}, "nominal_atomic_percent": {"Ga": 4.39, "In": 30.34, "O": 60.08, "Si": 2.79, "Zn": 2.4}, "method": "One cell of this glass, which learned potentials quenched from the melt and DFT then relaxed. One cell's values scatter about the glass's. Springs kept the hot anions from pairing. So fast a quench leaves more disorder than a real glass has, and the composition may really crystallise or unmix. VASP then calculated the cells in r²SCAN+rVV10 at one k-point, without spin. A cell counts as relaxed if no force is over 0.15 eV/Å. A learned potential proposes how the ions follow a strain or a field, and directions in which it slides are pinned. That can leave one cell's modulus a fifth too high. The moduli are Voigt's averages, an upper bound. Neighbours are counted within 1.32 times the cation's usual distance to its three nearest anions, and their means are over the cations. The mean bond length averages each kind of bond's median. The formation energy is from the elements' crystals and molecules, whose runs had their own cutoff and k-meshes, with no correction. The electrons' responses are plain r²SCAN's. ε∞ is from our DFT code, by perturbation theory on a 3×3×3 mesh, with the cells as VASP had relaxed them. The ions' part of κ is VASP's, with Born charges from a finite field at one k-point. The spectrum is VASP's, of independent electrons on a 3×3×3 mesh, with the empty bands raised by HSE06's shift. Tauc's line is fitted where α is 30,000 to 200,000 per cm, and no gap is given where it ends well below the cells' lowest transitions. The index is at 633 nm, from our DFT code's ε∞, with that spectrum's dispersion.", "check_against_measurements": {"summary": "Against measurements on dense films and bulk glasses of oxides and oxynitrides, this method's mean error, and its root-mean-square error in a change, were: density 1% low and 5% (45 cases); Young's modulus 18% low and 21% (29 cases); index 1% high and 3% (34 cases); dielectric constant κ 3% low and 37% (76 cases); Tauc gap 13% low and 23% (31 cases, and 1 with no value). Over amorphous materials of all sorts, they were 1% high and 2% for 50 bond lengths, and 1% high and 13% for 53 coordination numbers. No formation energy or thermal conductivity was compared. Those cases had ε∞ from VASP's finite field at one k-point, so the index and κ with our DFT code's ε∞ haven't been compared with measurements.", "properties": {"density": {"bar": "met", "least_change_taken_as_resolved": "12%"}, "Young's modulus": {"bar": "missed, with an error in a change of 21% (23% among films), against a bar of 11% and 64% for predicting no change", "least_change_taken_as_resolved": "26%"}, "refractive index": {"bar": "missed, with an error in a change of 4.1% among films, against a bar of 3.5% and 19% for predicting no change", "least_change_taken_as_resolved": "7%"}, "dielectric constant κ": {"bar": "missed, with an error in a change of 37% (45% among films), against a bar of 15% and 90% for predicting no change", "least_change_taken_as_resolved": "57%"}, "mean bond length": {"bar": "missed, with an error in a change of 2.7% among films, against a bar of 2% and 22% for predicting no change", "least_change_taken_as_resolved": "4%"}, "mean coordination number": {"bar": "missed, with an error in a change of 13% (15% among films), against a bar of 10% and 69% for predicting no change", "least_change_taken_as_resolved": "17%"}}}, "atoms_in_the_cell": {"Ga": 5, "In": 31, "O": 60, "Si": 2, "Zn": 2}, "density_g_per_cm3": 6.424, "youngs_modulus_gpa": 101.496, "mean_coordination": 5.325, "mean_bond_length_angstrom": 2.099, "formation_energy_ev_per_atom": -1.863, "static_dielectric_constant": 16.335, "refractive_index": 2.121, "bulk_modulus_gpa": 106.314, "shear_modulus_gpa": 37.847, "electronic_dielectric_constant": 4.253, "hse06_gap_between_levels_at_gamma_ev": 2.359, "failures": [], "structure_from_the_learned_potential": {"cubic_cell_side_angstrom": 10.969, "positions_angstrom": {"Ga": [[3.965, 9.297, 9.856], [0.87, 10.635, 9.187], [0.865, 5.354, 7.107], [7.867, 7.063, 10.574], [5.649, 4.728, 9.254]], "In": [[7.754, 10.15, 10.789], [9.5, 8.303, 7.169], [7.134, 10.876, 5.402], [3.84, 10.935, 7.138], [10.223, 10.106, 4.501], [7.595, 8.286, 2.605], [4.901, 8.576, 4.764], [9.343, 1.259, 7.775], [0.025, 7.235, 3.78], [2.569, 8.329, 1.793], [0.894, 1.972, 6.094], [3.896, 3.176, 6.657], [2.767, 0.101, 4.064], [5.335, 10.601, 2.026], [7.684, 3.106, 5.752], [6.19, 8.337, 8.079], [10.19, 4.125, 4.37], [5.449, 2.792, 3.533], [3.269, 6.294, 10.354], [2.273, 4.999, 3.881], [6.26, 1.157, 8.68], [8.788, 4.796, 1.719], [0.229, 7.016, 9.8], [0.564, 2.01, 2.416], [5.458, 5.782, 2.095], [1.037, 3.224, 9.571], [1.666, 8.665, 6.997], [2.793, 0.983, 0.34], [7.05, 6.024, 5.605], [6.657, 2.682, 0.412], [8.718, 4.612, 9.024]], "O": [[4.954, 7.094, 6.424], [7.158, 0.799, 1.239], [9.208, 8.353, 3.864], [3.405, 5.043, 5.636], [7.37, 1.634, 4.164], [1.623, 3.627, 7.34], [0.729, 0.511, 4.571], [2.347, 6.692, 7.304], [8.177, 4.748, 4.388], [4.336, 4.984, 7.97], [5.481, 10.188, 9.156], [9.488, 6.16, 10.524], [3.808, 9.375, 3.153], [0.111, 8.853, 8.54], [4.614, 4.73, 10.797], [10.019, 0.102, 2.396], [0.565, 8.956, 2.274], [6.524, 9.711, 3.781], [10.41, 5.545, 2.727], [1.679, 2.992, 0.719], [2.956, 1.455, 5.818], [5.599, 9.862, 6.457], [9.832, 2.582, 5.884], [4.476, 7.664, 9.207], [10.094, 3.059, 8.748], [7.441, 6.527, 1.361], [8.416, 3.741, 0.034], [8.159, 0.637, 9.424], [4.638, 1.931, 0.732], [2.055, 6.959, 3.391], [7.368, 1.4, 6.939], [4.641, 0.934, 3.516], [0.257, 10.508, 0.002], [6.5, 3.128, 9.316], [3.034, 9.554, 5.716], [2.62, 9.855, 8.567], [1.527, 5.279, 9.639], [0.115, 8.446, 5.661], [10.404, 6.248, 7.891], [4.05, 6.966, 1.232], [1.204, 3.212, 4.069], [6.083, 6.936, 3.856], [3.641, 10.014, 0.516], [7.66, 4.665, 7.157], [7.906, 8.509, 9.401], [9.667, 2.889, 2.602], [8.997, 10.3, 6.218], [2.008, 0.616, 2.187], [6.933, 6.006, 9.361], [4.394, 1.716, 8.055], [6.414, 9.098, 1.032], [1.842, 1.277, 9.534], [5.601, 3.536, 5.456], [7.611, 7.731, 6.642], [3.949, 4.283, 2.791], [1.886, 7.85, 10.739], [6.577, 3.927, 2.147], [9.198, 9.036, 0.941], [0.489, 5.553, 5.301], [0.267, 0.458, 7.583]], "Si": [[10.549, 9.878, 1.339], [3.791, 6.049, 6.841]], "Zn": [[8.456, 1.364, 2.584], [3.534, 3.571, 1.013]]}}, "structure_relaxed_by_dft": {"cubic_cell_side_angstrom": 10.933, "positions_angstrom": {"Ga": [[3.977, 9.263, 9.83], [0.873, 10.595, 9.155], [0.841, 5.321, 7.097], [7.865, 7.084, 10.551], [5.659, 4.735, 9.215]], "In": [[7.725, 10.126, 10.726], [9.425, 8.296, 7.221], [7.088, 10.843, 5.384], [3.809, 10.901, 7.098], [10.171, 10.063, 4.513], [7.554, 8.241, 2.606], [4.872, 8.54, 4.746], [9.315, 1.25, 7.724], [0.03, 7.211, 3.798], [2.563, 8.298, 1.799], [0.898, 1.967, 6.057], [3.883, 3.169, 6.648], [2.756, 0.095, 4.042], [5.323, 10.57, 2.001], [7.65, 3.105, 5.742], [6.184, 8.266, 8.063], [10.144, 4.111, 4.334], [5.442, 2.783, 3.515], [3.271, 6.267, 10.32], [2.267, 4.977, 3.857], [6.237, 1.144, 8.655], [8.823, 4.806, 1.632], [0.241, 6.992, 9.799], [0.554, 1.99, 2.397], [5.451, 5.745, 2.063], [1.043, 3.206, 9.529], [1.643, 8.644, 6.977], [2.782, 0.965, 0.335], [6.981, 5.998, 5.581], [6.635, 2.685, 0.396], [8.736, 4.643, 8.953]], "O": [[4.921, 7.072, 6.405], [7.132, 0.792, 1.214], [9.172, 8.322, 3.846], [3.367, 5.028, 5.626], [7.345, 1.634, 4.149], [1.627, 3.602, 7.324], [0.718, 0.494, 4.553], [2.308, 6.672, 7.3], [8.148, 4.744, 4.39], [4.303, 4.971, 7.962], [5.542, 10.13, 9.186], [9.475, 6.144, 10.551], [3.804, 9.346, 3.137], [0.112, 8.809, 8.541], [4.638, 4.717, 10.788], [9.973, 0.106, 2.386], [0.559, 8.92, 2.277], [6.501, 9.682, 3.759], [10.412, 5.537, 2.702], [1.663, 2.978, 0.714], [2.958, 1.459, 5.779], [5.567, 9.824, 6.454], [9.792, 2.573, 5.864], [4.457, 7.624, 9.161], [10.073, 3.045, 8.698], [7.419, 6.497, 1.359], [8.384, 3.745, 10.904], [8.158, 0.657, 9.386], [4.631, 1.9, 0.727], [2.07, 6.955, 3.423], [7.316, 1.4, 6.909], [4.629, 0.931, 3.509], [0.263, 10.49, 0.009], [6.453, 3.109, 9.274], [3.004, 9.514, 5.686], [2.632, 9.819, 8.546], [1.532, 5.255, 9.625], [0.072, 8.404, 5.679], [10.32, 6.178, 7.916], [4.043, 6.946, 1.229], [1.194, 3.187, 4.052], [6.038, 6.906, 3.835], [3.644, 9.977, 0.527], [7.584, 4.659, 7.159], [7.976, 8.497, 9.306], [9.632, 2.898, 2.551], [8.947, 10.28, 6.228], [1.986, 0.584, 2.171], [6.897, 6.07, 9.316], [4.366, 1.701, 8.042], [6.402, 9.042, 0.999], [1.849, 1.273, 9.487], [5.576, 3.553, 5.438], [7.575, 7.705, 6.594], [3.94, 4.261, 2.783], [1.891, 7.835, 10.715], [6.58, 3.906, 2.132], [9.166, 8.997, 0.918], [0.465, 5.531, 5.293], [0.283, 0.436, 7.532]], "Si": [[10.51, 9.843, 1.338], [3.753, 6.034, 6.831]], "Zn": [[8.419, 1.371, 2.563], [3.52, 3.552, 1.004]]}}, "run_times": ["r²SCAN response to a field in our DFT code, 4 runs (98 to 100 atoms): 27 to 32 s each on one H100."]}